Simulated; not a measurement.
{"formula": "CuSbS2", "space_group": "Pnma", "property": "the optical frequencies, with the atoms that move in each", "method": {"name": "lattice dynamics at Γ, starting from the crystal as relaxed in PBE+D3", "program": "our DFT code", "run_in": "PBE+D3", "as_run": ["Our DFT code calculated the vibrations at Γ by perturbation theory in PBE+D3, for the relaxed crystal."], "in_general": "The harmonic frequencies at the zone centre of the primitive cell are calculated in the ground state's own method and magnetic order, for a metal or an insulator. They leave out the longitudinal shift, anharmonicity and the rest of the zone, so they can't show that a crystal is stable. Against 15 or more crystals' measurements, r²SCAN's and HSE06's highest frequency was typically 2 or 3% off, more if soft. Our DFT code gives the force constants, or VASP the forces on displaced atoms, from which our own scripts take them. The scripts impose the crystal's symmetry and the acoustic sum rule, and find the modes."}, "notes": ["Our DFT code calculated the vibrations at Γ by perturbation theory in PBE+D3, for the relaxed crystal."], "values": {"lowest_optical_vibration_at_Γ_in_cm⁻¹": 29, "highest_vibration_at_Γ_without_the_longitudinal_shift_in_cm⁻¹": 347}, "structure": {"cell": {"a": 6.022, "b": 3.767, "c": 14.192}, "sites": [["Cu", "4c", 0.2476, 0.25, 0.1725], ["Sb", "4c", 0.2781, 0.25, 0.9415], ["S", "4c", 0.1241, 0.25, 0.3232], ["S", "4c", 0.3762, 0.25, 0.596]], "relaxed_in": "PBE+D3", "starting_structure": "a measured one from the Crystallography Open Database"}, "notes_on_the_results": {"notes": ["Optical vibrations at Γ in cm⁻¹, each with the element that has the largest share of its kinetic energy: 29 (78% Sb), 39 (86% Sb), 43 (89% Sb), 43 (63% Sb), 53 (50% Cu), 59 (47% Cu), 64 (72% Cu), 64 (80% Cu), 68 (66% Sb), 70 (51% Sb), 70 (80% Cu), 80 (44% Cu), 89 (52% Cu), 107 (64% Sb), 109 (70% Sb), 130 (66% Cu), 133 (58% Cu), 135 (74% Cu), 150 (74% Cu), 153 (40% Cu), 154 (57% Cu), 175 (67% S), 179 (95% S), 182 (74% S), 191 (79% S), 200 (75% S), 209 (88% S), 209 (86% S), 229 (90% S), 248 (80% S), 256 (75% S), 258 (87% S), 261 (78% S), 265 (82% S), 266 (82% S), 280 (83% S), 287 (83% S), 313 (88% S), 313 (88% S), 318 (87% S), 321 (91% S), 323 (90% S), 328 (93% S), 339 (90% S), 347 (87% S). In a polar crystal these are the transverse frequencies.", "Each element's frequency in cm⁻¹, if one of its atoms moved in every primitive cell, all in step, with the other atoms held, as a root mean square over sites and directions: Cu 140, Sb 124 and S 250. That leaves out the forces between an atom and its own copies, the nearest 3.8 Å away, so an atom that moved alone could be far faster. The root mean square of all the frequencies at Γ, with the three acoustic ones as zero, is 200 cm⁻¹."]}, "run_times": {"this_calculation": ["Our DFT code, PBE+D3 DFPT Γ-point phonons with their ground state, 2 runs (16 atoms): 2.3 min (80 k-points) and 10 min (294 k-points) on 16 vCPUs."]}}